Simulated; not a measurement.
{"formula": "Ba2PbPaS6", "space_group": "P2_1/c", "property": "orbital make-up of the electronic states", "method": {"name": "r²SCAN+rVV10, with Löwdin's projections of the states", "program": "our DFT code", "known_error": "In our tests on 61 crystals, our DFT code and VASP agreed within 0.05 eV on a centre and 1 point on a share nine times in ten, but another choice of orbitals often changes a share by 10 to 60% of itself, and typically moves a centre by 0.1 eV, or by 0.3 for an early metal's d and 0.7 for a metal's p."}, "notes": ["Our DFT code projects the states on free atoms' orbitals, made orthogonal by Löwdin's method, and our own script averages over energy, so counts and shares are approximate.", "A shell's centre is the mean energy of the middle 80% of its filled states, over all its element's atoms, and its marks are the means around their 10% and 90% points. Its count includes its share of the bonds, so a formally empty shell has one too.", "Energies are from the Fermi level, and states are counted down to −12 eV, or −17 for Ba 5p, Pb 6s, Pb 6p, Pa 6d and S 3p. A shell may have gaps between its marks, so its centre is a mean and needn't be a level. Weight in a distant band can pull a mark far out, and the centre too.", "In reality the 5f states of Pa are much changed by spin–orbit coupling and by correlation, which are left out, so their figures are only a rough guide.", "Densities of states are of both spins, and are converged to about 5%, except beside narrow peaks and in dips. Those at the Fermi level are averaged over about 0.1 eV, so beside a steep edge they take in its tail.", "The rest of the states lies in shells that aren't named, such as most elements' outer s, or in no orbital, as between the atoms. Most metals' empty p shells aren't projected on, so their neighbours' counts and shares take in part of that weight.", "The empty d shell of Ba is projected on for the shares, and not for the counts.", "The d shells of Ba and Pa are wide enough to take in part of the neighbours' states, so their weight in the filled states and at the Fermi level can be too high.", "These states are calculated without spin–orbit coupling, which would split Ba 5p and Pb 6p.", "The remaining notes are on the crystal's structure and ground state.", "Few compounds of Pa have been made, so a missing competing phase is likelier than usual."], "structure": {"cell": {"a": 7.161, "b": 7.546, "c": 12.526, "beta": 124.31}, "sites": [["Ba", "4e", 0.2255, 0.073, 0.7482], ["Pb", "2a", 0, 0, 0], ["Pa", "2d", 0.5, 0, 0.5], ["S", "4e", 0.1548, 0.19, 0.4528], ["S", "4e", 0.2661, 0.705, 0.4505], ["S", "4e", 0.3531, 0.0225, 0.2567]], "relaxed_in": "r²SCAN+rVV10", "starting_structure": "a calculated one from the Alexandria database"}, "values": {"filled_shells": {"Ba 5p": {"electrons_per_atom": 6.0, "centre_eV": -12.23, "lower_mark_eV": -12.9, "upper_mark_eV": -11.2}, "Pb 6s": {"electrons_per_atom": 1.7, "centre_eV": -7.41, "lower_mark_eV": -12.1, "upper_mark_eV": -1.5}, "Pb 6p": {"electrons_per_atom": 1.7, "centre_eV": null, "lower_mark_eV": null, "upper_mark_eV": -2.2}, "Pa 6d": {"electrons_per_atom": 2.9, "centre_eV": null, "lower_mark_eV": null, "upper_mark_eV": -1.8}, "Pa 5f": {"electrons_per_atom": 1.7, "centre_eV": -1.45, "lower_mark_eV": -3.3, "upper_mark_eV": -0.7}, "S 3p": {"electrons_per_atom": 4.8, "centre_eV": -1.91, "lower_mark_eV": -3.6, "upper_mark_eV": -0.9}}, "states_at_the_fermi_level_per_eV_per_atom": 0.42, "mean_states_per_eV_per_atom_in_ranges_from_the_fermi_level": {"−1.5 to 0 eV": 0.87, "−0.3 to 0 eV": 0.33, "0 to 0.3 eV": 0.32, "0 to 1.5 eV": 0.067}, "shares_at_the_fermi_level_percent": {"S 3p": 53, "Pb 6s": 19, "Pa 5f": 16, "Pa 6d": 3, "Ba 5d": 3, "the rest": 5}, "states_at_the_fermi_level_per_eV_per_atom_of_its_element": {"Ba 5d": 0.066, "Pb 6s": 0.79, "Pb 6p": 0.013, "Pa 6d": 0.14, "Pa 5f": 0.68, "S 3p": 0.37}}, "ground_state": {"method": "r²SCAN+rVV10", "program": "our DFT code", "energy_above_hull_meV_per_atom": 53, "magnetic_order": "none"}, "notes_on_the_results": {"notes": ["Part of Pb 6p lies far down, among the s bands, which pull its lower mark down to −12.2 eV, and can pull its centre too, which comes out at −5.01 eV, so neither is given as a value.", "Part of Pa 6d lies far down, among the s bands, which pull its lower mark down to −12.2 eV, and can pull its centre too, which comes out at −4.45 eV, so neither is given as a value.", "Within 1.5 eV of the Fermi level the density of states, per eV and atom and averaged over about 0.1 eV, is highest (1.74) at −1.35 eV. It stays above half of that from −2.23 to −0.73 eV, which reaches beyond those 1.5 eV. Within 1.5 eV of the Fermi level it is lowest (0.000) at +1.05 eV."]}, "run_times": {"this_property": ["Our DFT code, r²SCAN+rVV10 single point with density of states, 2 runs (20 atoms, 100 k-points, 567-point k-mesh for the density of states): 2.0 to 2.6 min each on 16 vCPUs (Intel Xeon).", "Of these, the runs added for the analysis of the shells (methods run: r²SCAN+rVV10) used 41 vCPU-minutes.", "Of these, the runs added for the analysis of the Fermi level (methods run: r²SCAN+rVV10) used 33 vCPU-minutes.", "A calculation may also rest on runs that weren't added for it."]}}